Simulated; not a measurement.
{"formula": "RbCmO2", "space_group": "R-3m", "property": "band gap", "method": {"name": "HSE06, without phonons or spin–orbit coupling, but for the values that name the coupling", "program": "dft", "known_error": "We have no test on such magnets, and in our tests on four magnetic dioxides of actinides HSE06 missed the measured gap by 0.3 eV on average."}, "notes": ["Whether the gap is direct is judged in the zone of the magnetic cell, which is twice as large as the crystal's primitive cell and folds its bands.", "That is with the moments along c, and is only an estimate, since a magnet's band edges may be other states in the two methods.", "The remaining notes are on the crystal's structure and ground state.", "Nearly all the compounds of Cm from which the hull is built are copies of like elements' compounds, so a missing competing phase is likelier than usual.", "A non-collinear magnetic order, of which none was calculated, may be lower.", "r²SCAN can choose the wrong magnetic order, or give one to a crystal that really has none."], "structure": {"cell": {"a": 3.604, "c": 19.642}, "sites": [["Rb", "3a", 0, 0, 0], ["Cm", "3b", 0, 0, 0.5], ["O", "6c", 0, 0, 0.2272]], "relaxed_in": "r²SCAN", "starting_structure": "a guess, made by putting other elements into another crystal's structure, with its cell estimated from like compounds, by learned potentials and a fit to DFT's volumes"}, "values": {"band_gap_eV": 3.79, "gap_type": "direct", "least_direct_gap_eV": 3.79, "band_gap_with_spin_orbit_eV": 3.32}, "ground_state": {"method": "r²SCAN", "program": "dft", "energy_above_hull_meV_per_atom": 0, "band_gap_eV": 2.63, "band_gap_with_spin_orbit_eV": 2.16, "magnetic_order": "antiferromagnetic"}, "notes_on_the_results": {"notes": ["The gap with spin–orbit coupling is HSE06's, less the 0.47 eV that the coupling takes from the gap in r²SCAN on this structure."]}, "run_times": {"this_property": ["HSE06 single point with band energies (8 atoms, 64 k-points, bands at 3 k-points, spin-polarised): 67 s on 16 vCPUs (AMD EPYC)."]}}